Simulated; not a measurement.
{"formula": "Ba2InTaO6", "space_group": "Fm-3m", "property": "doping limits", "method": {"name": "r²SCAN supercells of the charged native defects, at one k-point, corrected for their size, and set against HSE06's band edges", "program": "VASP 6.6.1, with our DFT code for the band edges and the permittivity, and pydefect 0.10.1 for the correction", "known_error": "Where two crystals' limits differed by 0.75 eV or more, the one with the lower value had reached the higher measured carrier density in 26 of 26 p-type pairs, mostly against three oxides, and 36 of 47 n-type ones, and in wide gaps the limits can be too hopeful by 0.7 eV or more."}, "notes": ["A limit is the Fermi level at which the first of these native defects costs nothing, and says nothing of whether a dopant dissolves or is shallow.", "The remaining notes are on the crystal's structure and ground state.", "In a wide-gap oxide of Ti, V, Nb, Ta, Mo or W, the gap in r²SCAN is typically 0 to 15% below the measured edge of absorption, by our tests."], "structure": {"cell": {"a": 8.305}, "sites": [["Ba", "8c", 0.25, 0.25, 0.25], ["In", "4a", 0, 0, 0], ["Ta", "4b", 0.5, 0.5, 0.5], ["O", "24e", 0.2604, 0, 0]], "relaxed_in": "r²SCAN", "starting_structure": "a calculated one from the Materials Project"}, "values": {"host_band_gap_eV": 5.88, "p_type_limit_above_valence_band_eV": 1.25, "n_type_limit_below_conduction_band_eV": 1.81, "growth_for_these_limits": "the best for each doping"}, "ground_state": {"method": "r²SCAN", "program": "our DFT code", "energy_above_hull_meV_per_atom": 0, "magnetic_order": "none"}, "notes_on_the_results": {"notes": ["The limits are from vacancies of Ba, In, Ta and O; interstitial Ba, In, Ta and O; the antisites O on Ba, O on Ta, O on In, Ba on O, Ta on O, Ta on Ba, Ta on In, In on O, In on Ba, Ba on In and In on Ta. Net charges are in brackets, with any spin. With its electrons paired, each is taken at its usual charges, or, if it has none, at growing charges of both signs, up to one that is too great for it, and beyond 4 only as far as its ions' full charges lead. Unpaired electrons are tried where one of those states has a level for them. A listed state needn't be the defect's stable one anywhere in the gap, and at a high charge may include carriers that the host traps beside it. The supercell has 60 atoms, and its images lie 10.2 Å apart. There, at one mean-value k-point, away from Γ, VASP relaxed 122 defect structures with PBEsol, and then, with r²SCAN, each defect's best at each charge that it held. A relaxation stops, often at its first step in the second functional, once it is predicted to gain under 4 meV more in the first or 8 meV in the second, and that gain is counted. One that runs out of steps may have up to 50 meV left. The size correction (after Kumagai and Oba) uses a static permittivity of 26.", "Aligned by the mean electrostatic potential, HSE06's valence-band top lies 0.76 eV below r²SCAN's, and its conduction-band bottom 0.33 eV above r²SCAN's, whose gap is 4.79 eV with the supercell's settings. These values leave out spin–orbit coupling, which narrows the ground state's gap by 0.05 eV. HSE06 can make a gap this wide too narrow, and both limits too hopeful. In our tests the limits were up to 0.7 eV too hopeful in main-group oxides and nitrides, and the gaps fell shortest in salts, while those of titanates and a tantalate were about right. The chemical potentials are bounded by the crystal's competing phases, calculated in our DFT code with r²SCAN at 0 K, and by O₂ at 1000 K and 1 bar, with free energies from CODATA and the NIST-JANAF tables. Any lower form of its own formula is ignored.", "p-type limit: 1.25 eV, counted from the valence-band top into the gap. With the Fermi level there, Ta on In (2+) costs nothing. This is in the growth that favours p-type doping most, with chemical potentials, counted from the elements at 0 K, of −4.65 eV for Ba, −3.07 eV for In, −10.84 eV for Ta and −1.10 eV for O, in equilibrium with O₂ gas at 1000 K and 1 bar, solid Ba₄InTaO₈ (structure by analogy) and solid BaIn₂O₄ from OQMD. The limit depends on how stable solid Ba₄InTaO₈ and solid BaIn₂O₄ really are, for which only a predicted structure was used.", "In that growth, with the Fermi level at the valence-band top, the formation energies, in the order in which the donors would pin it, are −2.50 eV for Ta on In (2+), −1.78 eV for the O vacancy (2+), 0.05 eV for In on O (5+), 1.69 eV for Ta on O (7+), 1.35 eV for interstitial In (3+), 2.16 eV for In on O (4+, spin 1/2), 2.76 eV for interstitial Ta (5+), 3.77 eV for Ta on O (6+, spin 1/2), 2.63 eV for Ba on O (4+), 2.18 eV for Ta on Ba (3+), 1.19 eV for the O vacancy (+, spin 1/2), 3.71 eV for In on O (3+), 6.32 eV for Ta on O (5+), 5.18 eV for interstitial Ta (4+, spin 1/2), 1.75 eV for In on Ba (+), 6.27 eV for Ba on O (3+, spin 1/2), 2.18 eV for Ta on In (+, spin 1/2), 9.13 eV for Ta on O (4+, spin 1/2), 4.89 eV for interstitial In (2+, spin 1/2), 5.19 eV for Ta on Ba (2+, spin 1/2), 5.52 eV for interstitial Ba (2+), 7.29 eV for In on O (2+, spin 1/2), 12.29 eV for Ta on O (3+), 5.82 eV for O on In (+), 7.04 eV for O on Ta (+, spin 1), 15.25 eV for Ta on O (2+, spin 1/2), 8.13 eV for interstitial In (+), 10.15 eV for interstitial Ba (+, spin 1/2), 10.58 eV for In on O (+) and 19.23 eV for Ta on O (+, spin 1). For Ba on O (2+) there is only a rough estimate from PBEsol, by which it would pin the Fermi level later. Ta on In (2+) has 6 O at 2.02 Å, where In had 6 O at 2.16 Å.", "n-type limit: 1.81 eV, counted from the conduction-band bottom into the gap. With the Fermi level there, the In vacancy (3−) costs nothing. This is in the growth that favours n-type doping most, with chemical potentials, counted from the elements at 0 K, of −2.61 eV for Ba, 0.00 eV for In, −3.37 eV for Ta and −3.54 eV for O, in equilibrium with elemental In, solid Ba₅Ta₄O₁₅ from the Materials Project and solid BaIn₇ (structure by analogy).", "In that growth, with the Fermi level at the conduction-band bottom, the formation energies, in the order in which the acceptors would pin it, are −5.43 eV for the In vacancy (3−), −3.00 eV for the Ba vacancy (2−), −2.94 eV for In on Ta (2−), −5.25 eV for the Ta vacancy (5−), −3.68 eV for O on Ba (4−), −2.87 eV for O on In (4−, spin 1/2), −0.95 eV for interstitial O (2−), −1.09 eV for O on Ba (3−, spin 1/2), −1.43 eV for the Ta vacancy (4−, spin 1/2), −0.66 eV for In on Ba (2−, spin 1/2), −0.28 eV for In on Ba (−), −0.59 eV for O on In (3−), 0.08 eV for O on Ta (5−), 0.31 eV for the In vacancy (2−, spin 1/2), 2.80 eV for O on Ta (4−, spin 1/2), 1.83 eV for O on Ba (2−), 1.14 eV for Ba on In (−), 3.56 eV for O on In (2−, spin 1/2), 5.91 eV for In on O (3−), 6.13 eV for O on Ta (3−), 2.13 eV for interstitial O (−, spin 1/2), 2.56 eV for In on Ta (−, spin 1/2), 10.48 eV for Ta on O (4−, spin 1/2), 6.64 eV for In on O (2−, spin 1/2), 10.91 eV for Ta on O (3−, spin 1), 11.71 eV for Ba on O (3−, spin 1/2), 9.47 eV for O on Ta (2−, spin 1/2), 11.33 eV for Ta on O (2−, spin 1/2), 12.26 eV for Ba on O (2−), 6.46 eV for O on Ba (−, spin 1/2), 7.80 eV for In on O (−), 8.12 eV for O on In (−), 12.05 eV for Ta on O (−, spin 1), 13.12 eV for Ba on O (−, spin 1/2) and 13.73 eV for O on Ta (−, spin 1). For O on Ta (7−), O on In (5−), a lower form of O on In (4−, spin 1/2) and Ba on O (4−) there is only a rough estimate from PBEsol, by which each would pin the Fermi level later. Around the In vacancy (3−), its 6 nearest O (at first 2.16 Å away) move about 0.1 Å outwards.", "O on Ba (2+), O on Ba (+), O on Ta (3+), O on Ta (2+), O on In (3+) and O on In (2+) are left out, since each doesn't hold that charge here, and takes electrons from the valence band or from distant atoms. In on Ta (4−) and In on Ta (3−) are left out, since each doesn't hold that charge here, and gives electrons to the conduction band or to distant atoms. Whether a defect holds a charge was tested only in PBEsol or r²SCAN, so a state that is left out might be held with the Fermi level between r²SCAN's band edge and HSE06's. A hole or an electron in a wide orbital that is made of a band's own states is taken to move with that band's edge from r²SCAN to HSE06. The formation energies above include that change, which is 0.76 eV for the In vacancy (2−, spin 1/2) and 0.76 eV for In on Ta (−, spin 1/2)."]}, "run_times": {"this_property": ["Our DFT code, HSE06 single point with band energies (10 atoms, 4×4×4 k-mesh, bands at 1 k-point): 33 s on 16 vCPUs (Intel Xeon).", "Our DFT code, r²SCAN single point with band energies (10 atoms, 5×5×5 k-mesh, bands at 4 k-points): 6 s on 4 vCPUs (Intel Xeon).", "Our DFT code, r²SCAN DFPT Γ-point phonons, permittivity and Born charges with their ground state (10 atoms, 4×4×4 k-mesh, further k-points of its own for the field's response): 30 s on 4 vCPUs (AMD EPYC).", "pydefect, finite-size charge corrections, 195 runs: 1 to 4 s each on 4 vCPUs, summing to 7.3 min.", "Its runs, timed or not, include those on the perfect crystal, and any on an element, but not those behind its hull of competing phases."]}}